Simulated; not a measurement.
{"stack_from_the_bottom_up": "MoSi2(110) | about 3 N atoms per nm² | MoSi2(110)", "subject": "The electrical resistance and the adhesion of a join that holds foreign atoms, such as an etch, a precursor or the air leaves, as at the floor of a via in a chip's wiring.", "series": ["Conductors on both sides of about 3 N atoms per nm² (what changes is the conductor)", "N between two crystals of MoSi2(110) (what changes is its amount)", "About 3 foreign atoms per nm² between two crystals of MoSi2(110) (what changes is their element)"], "method": {"structure": "Plane-wave PAW r²SCAN in our DFT code, at 0 K, with a smooth cutoff centred on 510 eV and no spin–orbit coupling. The slab has 122 atoms and 71 Å², with vacuum beyond it and a dipole correction. Its crystals share one plane lattice, at which each bulk was relaxed along the normal. Each lead's outer planes keep that bulk's spacing, and the upper ones move as one block. The rest was relaxed with 12 k-points in the plane and 0.2 eV of Gaussian smearing, without spin.", "search": "The learned potentials PET-MAD-XS and PET-MAD proposed forms, in 765 relaxations and short anneals. Those varied each crystal's translation and twin, the foreign atoms' places, those of a compound's unlike atoms, and the number of each lead's atoms at its face (by whole formula units), which come from or go to its bulk. 4 of 4 independent searches ended within 0.01 J/m² of PET-MAD's lowest. r²SCAN relaxed 12 forms, and the lowest that kept both leads' crystals whole is given. The faces, their orientation and the repeat were chosen, and the foreign atoms were kept at the join and from forming a gas's molecules, so their loss wasn't tried.", "resistance": "Landauer transmission at zero bias between two semi-infinite perfect crystals, from plane-wave PAW DFT in our DFT code, in r²SCAN, PBEsol and LAK (the meta-GGA of Lebeda, Aschebrock and Kümmel), all on one structure. The junction's potential comes from a slab of 242 atoms, with about 15 Å or more of each crystal, k-points that span 38 Å or more, a Gaussian smearing of 0.1 eV and no search for lower electronic states. Each crystal's potential comes from a bulk run of its own. The plane waves fade out smoothly around 510 eV in r²SCAN, 480 eV in PBEsol and 570 eV in LAK. The conductance per area, G, is averaged over the electrons' energies at 300 K, with the atoms at rest, and is summed over 74 inequivalent k-points in r²SCAN, on a fixed mesh of 12×12. With G₁ and G₂ the perfect crystals' ballistic conductances, the specific resistance is 1/G − (1/G₁ + 1/G₂)/2, a formula that takes the arriving electrons' directions to be randomised. 1 fΩ m² is 10⁻¹⁵ Ω m².", "adhesion": "The work of separation is the least that was found for a cut at the join, with the foreign atoms free to take any place on either face, so a fast crack may need more. The leads' atoms only relax after each such move, though that can rebuild a face. None comes from or goes to the bulk on parting, so the faces keep any vacancies of the join. The potentials relaxed 701 partings, and r²SCAN their best 6. Those came from two independent searches, whose works agreed within 0.01 J/m². They tried other places for the foreign atoms only in cuts that ran among them or within about a plane of the nearest, though then from any depth, and only relaxed the other cuts. Each half keeps the stack's plane lattice, and was shaken and relaxed by r²SCAN, with no other search for reconstructions. The energies are single points with 28 k-points and 0.15 eV of smearing, extrapolated to none, each with a search for lower electronic states, which tries other magnetic orders in r²SCAN only. PBEsol and RPBE use r²SCAN's structures, scaled evenly to their own mean volume of the two leads."}, "checks_and_errors": {"resistance": "This method missed its lab check. On sharp joins of 27 pairs of elemental metals, the main method differed from the resistances measured in cold, mostly sputtered multilayers by a factor of 1.8 on average, with 16 too high, and several off by over threefold. A magnet counted by a quarter of the sum of its two spins' resistances. Without the 4 pairs that mix most in those samples the mean factor was 1.6. Where two pairs' measurements differ by over 75%, it ordered them rightly 83% of the time. Through a layer of h-BN it was many orders of magnitude under the one measurement, whose transferred sheet may not have been in clean contact. We found no usable measurement for a conducting liner, a residue or a compound's join. As a second code, SIESTA with TBtrans repeated 88 of our smaller junctions in PBEsol, on the same structures and by the same formula. Of those, 53 had a liner or residue, and 81 were drawn at random. It gave no result on 2 more. It hadn't finished 2 more. Our DFT code's whole resistance differed from SIESTA's by a median 1.9%, and by at most 17%.", "adhesion": "Works of adhesion missed our lab check, on 12 similar pairs, nearly all with Cu. Clean cells at 0 K differed from the measurements, most of which were made hot, by 99% of their size on average (10 too high).", "our_tests_of_these_stacks": "In 12 stacks, longer leads with refined k-points moved the resistance by under 4%, but by 9% through graphene. In eight, denser k-points moved the work by under 1%. The structure is far less sure. Nearly tied forms have differed twofold in resistance. In ten such joins a repeat of 1.6 to 2 times the area, with nearly the same amount, changed the resistance by a median 11% and by up to 33%. It changed the work by a median 11% and by up to 43%, except that the weakest join's doubled. Those changes include any misses of the searches. In 12 drawn at random, a search of twice the effort from another seed ended over 0.01 J/m² lower twice and higher twice, by up to 0.09 J/m² (about 4% of a typical work). ", "limits": "A join with foreign atoms is in the lowest form that was found with the conductors' faces free to rearrange, and not as a process would leave it. Leads of one conductor are aligned or twinned, so their clean join has no ordinary grain boundary and little or no resistance, whereas two conductors' has its own. The repeat is too small for wide islands. Semilocal functionals can make an oxide or a halide conduct too well."}, "layers_in_r²SCAN": {"lower MoSi2": {"crystal": "C11b", "surface_cells": 4, "principal_strains_in_the_plane_percent": [0.0, 0.0], "strain_along_the_normal_percent": 0.0}, "N": {"atoms": {"N": 2}, "atoms_per_nm2": 2.8, "range_of_their_heights_A": 0.53}, "upper MoSi2": {"crystal": "C11b", "surface_cells": 4, "principal_strains_in_the_plane_percent": [0.0, 0.0], "strain_along_the_normal_percent": 0.0, "least_angle_between_its_closest_rows_and_those_of_the_crystal_below_deg": 0}, "the_conductor's_atoms_at_the_join_beyond_two_perfect_faces": 0}, "resistance": {"by_method": {"r²SCAN": {"specific_resistance_fOhm_m2": 2.55, "conductance_per_fOhm_m2": 0.08726, "perfect_crystal's_ballistic_conductance_per_fOhm_m2": 0.112, "percent_of_channels_reflected": 22.3, "change_in_the_resistance_on_every_other_k_point_percent": -0.7}, "PBEsol": {"specific_resistance_fOhm_m2": 2.58, "conductance_per_fOhm_m2": 0.0923, "perfect_crystal's_ballistic_conductance_per_fOhm_m2": 0.121, "percent_of_channels_reflected": 23.8, "program's_estimate_of_the_k_sum's_error_in_the_conductance_percent": 0.9}, "LAK": {"specific_resistance_fOhm_m2": 3.37, "conductance_per_fOhm_m2": 0.07711, "perfect_crystal's_ballistic_conductance_per_fOhm_m2": 0.104, "percent_of_channels_reflected": 26.0, "program's_estimate_of_the_k_sum's_error_in_the_conductance_percent": 0.8}}, "range_across_methods_as_percent_of_their_mean": 28.9, "what_it_adds_to_a_via_of_10_by_10_nm_in_r²SCAN_ohm": 25.5}, "adhesion": {"the weakest cut": {"work_of_separation_J_m2": {"r²SCAN": 2.68, "PBEsol": 3.12, "RPBE": 2.28}, "N_atoms_on_each_half": {"lower": 1, "upper": 1}, "outer_layers_of_each_relaxed_half_ending_at_its_face": {"lower": "8 Si + 4 Mo / 8 Si + 4 Mo / 1 N", "upper": "8 Si + 4 Mo / 8 Si + 4 Mo / 1 N"}, "work_functions_of_the_parted_faces_in_r²SCAN_eV": {"lower half": 4.4, "upper half": 4.4}}}, "other_low_forms": [{"r²SCAN_energy_over_the_given_form_J_m2": 0.047, "r²SCAN_specific_resistance_fOhm_m2": 7.35, "doubts": ["Some of these results are doubtful; see the notes after them."], "notes_on_the_results": {"doubts": ["In r²SCAN: a crystal has few channels. "]}}, {"r²SCAN_energy_over_the_given_form_J_m2": 0.064, "r²SCAN_specific_resistance_fOhm_m2": 7.49, "doubts": ["Some of these results are doubtful; see the notes after them."], "notes_on_the_results": {"doubts": ["In r²SCAN: a crystal has few channels. "]}}], "with_copper_for_comparison": {"Cu(111) | about 3 N atoms per nm² | Cu(111)": {"specific_resistance_fOhm_m2": {"r²SCAN": 0.542, "PBEsol": 0.532, "LAK": 0.56}, "work_of_separation_J_m2": {"r²SCAN": 2.88, "PBEsol": 3.02, "RPBE": 1.98}}}, "bonds_and_charges_in_r²SCAN": {"N": {"its_atoms": {"N": {"atoms": 2, "mean_bader_charge_e": -2.28}}, "their_neighbours": {"N-N": {"shortest_A": 2.51}, "N-Si": {"shortest_A": 1.8, "within_2.18_A": {"for_each_atom": 3.0, "mean_A": 1.83}}, "N-Mo": {"shortest_A": 2.04, "within_2.59_A": {"for_each_atom": 2.0, "mean_A": 2.22}}}, "the_leads'_atoms_that_it_touches_beyond_that_range": {"Si": {"atoms": 6, "mean_bader_charge_e": 0.58}, "Mo": {"atoms": 2, "mean_bader_charge_e": 0.42}}}, "the leads' deeper relaxed planes": {"lower MoSi2": {"Si": {"atoms": 16, "mean_bader_charge_e": -0.08}, "Mo": {"atoms": 8, "mean_bader_charge_e": 0.16}}, "upper MoSi2": {"Mo": {"atoms": 8, "mean_bader_charge_e": 0.16}, "Si": {"atoms": 16, "mean_bader_charge_e": -0.08}}}, "net_bader_charge_e_per_nm2": {"N": -6.4}}, "notes": ["From the bottom up, the repeat's layers of atoms around the N are 8 Si + 4 Mo / 8 Si + 4 Mo / 1 N / 1 N / 8 Si + 4 Mo / 8 Si + 4 Mo, with 2.3, 0.9, 0.5, 0.9 and 2.3 Å between their mean heights. The plane there that the fewest bonds between the leads' atoms cross has 85% as many as in the lower crystal, counting a bond as fading from 2.68 to 3.0 Å.", "In r²SCAN, PBEsol and LAK: a crystal has few channels. "], "structure": {"about": "The relaxed slab. Its first 24 atoms and its next 24 are perfect crystal, which the lower and the upper lead continue.", "cell_A": [[9.0348, 0.0, 0.0], [4.4961, 7.8366, 0.0], [0.0, 0.0, 34.0]], "atoms_A": [["Si", 2.268, 1.314, 8.764], ["Si", 9.034, 5.232, 8.764], ["Si", 6.786, 1.314, 8.764], ["Si", 4.517, 5.232, 8.764], ["Si", 9.014, 2.604, 8.764], ["Si", 6.745, 6.523, 8.764], ["Si", 4.497, 2.604, 8.764], ["Si", 11.262, 6.523, 8.764], ["Mo", 0.0, 0.0, 8.764], ["Mo", 6.765, 3.918, 8.764], ["Mo", 4.517, 0.0, 8.764], ["Mo", 2.248, 3.918, 8.764], ["Si", 10.169, 3.273, 6.5], ["Si", 7.899, 7.191, 6.5], ["Si", 5.651, 3.273, 6.5], ["Si", 12.417, 7.191, 6.5], ["Si", 7.88, 4.564, 6.5], ["Si", 1.114, 0.645, 6.5], ["Si", 3.362, 4.564, 6.5], ["Si", 5.632, 0.645, 6.5], ["Mo", 7.9, 1.959, 6.5], ["Mo", 5.631, 5.877, 6.5], ["Mo", 3.383, 1.959, 6.5], ["Mo", 10.148, 5.877, 6.5], ["Mo", 3.259, 1.774, 24.706], ["Mo", 10.024, 5.692, 24.706], ["Mo", 7.776, 1.774, 24.706], ["Mo", 5.507, 5.692, 24.706], ["Si", 3.238, 4.378, 24.706], ["Si", 5.508, 0.46, 24.706], ["Si", 7.756, 4.378, 24.706], ["Si", 0.99, 0.46, 24.706], ["Si", 5.527, 3.088, 24.706], ["Si", 12.293, 7.006, 24.706], ["Si", 10.045, 3.088, 24.706], ["Si", 7.775, 7.006, 24.706], ["Mo", 8.89, 7.651, 26.97], ["Mo", 11.159, 3.733, 26.97], ["Mo", 13.407, 7.651, 26.97], ["Mo", 6.642, 3.733, 26.97], ["Si", 4.373, 2.419, 26.97], ["Si", 11.139, 6.338, 26.97], ["Si", 8.891, 2.419, 26.97], ["Si", 6.621, 6.338, 26.97], ["Si", 6.662, 1.129, 26.97], ["Si", 4.393, 5.047, 26.97], ["Si", 2.145, 1.129, 26.97], ["Si", 8.91, 5.047, 26.97], ["Si", 10.184, 3.34, 15.456], ["Si", 7.851, 7.125, 15.622], ["Si", 5.665, 3.194, 15.564], ["Si", 12.371, 6.973, 15.557], ["Si", 7.85, 4.577, 15.588], ["Si", 1.187, 0.619, 15.424], ["Si", 3.352, 4.465, 15.606], ["Si", 5.563, 0.557, 15.615], ["Mo", 7.993, 2.13, 15.441], ["Mo", 5.586, 5.842, 15.596], ["Mo", 3.395, 1.913, 15.532], ["Mo", 10.107, 5.822, 15.597], ["Si", 9.03, 5.237, 13.299], ["Si", 2.276, 1.326, 13.244], ["Si", 4.514, 5.217, 13.299], ["Si", 6.782, 1.321, 13.331], ["Si", 6.734, 6.511, 13.307], ["Si", 9.044, 2.616, 13.232], ["Si", 11.247, 6.522, 13.304], ["Si", 4.504, 2.601, 13.285], ["Mo", 6.759, 3.928, 13.287], ["Mo", 4.481, 7.822, 13.318], ["Mo", 2.269, 3.925, 13.262], ["Mo", 9.006, 7.826, 13.314], ["Si", 7.899, 7.188, 11.034], ["Si", 10.17, 3.278, 11.01], ["Si", 12.409, 7.191, 11.027], ["Si", 5.655, 3.273, 11.03], ["Si", 1.111, 0.64, 11.018], ["Si", 7.879, 4.566, 11.028], ["Si", 5.633, 0.646, 11.038], ["Si", 3.37, 4.57, 11.015], ["Mo", 5.627, 5.884, 11.03], ["Mo", 7.901, 1.955, 11.028], ["Mo", 10.147, 5.878, 11.027], ["Mo", 3.386, 1.957, 11.023], ["Mo", 8.875, 7.698, 17.938], ["Mo", 11.198, 3.789, 17.873], ["Mo", 13.312, 7.481, 18.029], ["Mo", 6.685, 3.769, 17.874], ["Si", 4.42, 2.486, 17.848], ["Si", 11.121, 6.271, 18.014], ["Si", 8.934, 2.638, 17.913], ["Si", 6.606, 6.417, 17.906], ["Si", 6.587, 1.156, 18.046], ["Si", 4.421, 5.034, 17.882], ["Si", 2.211, 1.217, 17.855], ["Si", 8.919, 5.146, 17.864], ["Mo", 10.002, 5.686, 20.207], ["Mo", 3.264, 1.785, 20.156], ["Mo", 5.512, 5.683, 20.183], ["Mo", 7.79, 1.788, 20.152], ["Si", 5.498, 0.448, 20.226], ["Si", 3.241, 4.374, 20.171], ["Si", 0.993, 0.453, 20.139], ["Si", 7.757, 4.394, 20.171], ["Si", 12.262, 6.995, 20.238], ["Si", 5.537, 3.1, 20.162], ["Si", 7.767, 7.01, 20.185], ["Si", 10.059, 3.088, 20.166], ["Mo", 11.16, 3.732, 22.442], ["Mo", 8.885, 7.654, 22.446], ["Mo", 6.644, 3.727, 22.439], ["Mo", 13.405, 7.656, 22.442], ["Si", 11.136, 6.333, 22.46], ["Si", 4.373, 2.423, 22.436], ["Si", 6.617, 6.338, 22.44], ["Si", 8.898, 2.419, 22.442], ["Si", 4.393, 5.044, 22.442], ["Si", 6.664, 1.135, 22.452], ["Si", 8.902, 5.04, 22.455], ["Si", 2.143, 1.129, 22.432], ["N", 7.224, 0.546, 16.472], ["N", 9.585, 1.228, 16.998]]}, "run_times": ["r²SCAN relaxation of a bulk crystal, in our DFT code (3 atoms): 16 s on 16 vCPUs (AMD EPYC).", "r²SCAN relaxation of the bulk crystals on their common plane lattice, in our DFT code (3 atoms): 40 s on 16 vCPUs (AMD EPYC).", "search for the stack's forms with the learned potentials PET-MAD-XS and PET-MAD, 4 runs (122 atoms): 1,048 to 1,554 s each on 16 vCPUs (AMD EPYC).", "r²SCAN relaxation of the stack, in our DFT code, 12 runs (119 to 122 atoms): 251 to 1,019 s each on 16 vCPUs (AMD EPYC, Intel Xeon).", "r²SCAN single point of a strained bulk crystal, in our DFT code (3 atoms): 48 s on 16 vCPUs (AMD EPYC).", "r²SCAN single point, in our DFT code, 3 runs (122 atoms): 46 to 49 s each on one H100.", "search for the weakest cut with the learned potentials PET-MAD-XS and PET-MAD, 2 runs (122 atoms): 163 to 286 s each on 16 vCPUs (AMD EPYC).", "r²SCAN relaxation of one of the parted halves, in our DFT code, 12 runs (60 to 62 atoms): 47 to 448 s each on 16 vCPUs (AMD EPYC, AMD EPYC 9R45, Intel Xeon).", "r²SCAN single point, in our DFT code, 2 runs (61 atoms): 616 to 1,282 s each on 16 vCPUs (AMD EPYC, Intel Xeon).", "PBEsol relaxation of a bulk crystal, in our DFT code (3 atoms): 18 s on 16 vCPUs (AMD EPYC).", "PBEsol single point, in our DFT code, 2 runs (61 atoms): 576 to 611 s each on 16 vCPUs (Intel Xeon).", "RPBE relaxation of a bulk crystal, in our DFT code (3 atoms): 26 s on 16 vCPUs (AMD EPYC).", "RPBE single point, in our DFT code, 2 runs (61 atoms): 271 to 356 s each on 16 vCPUs (AMD EPYC, Intel Xeon).", "PBEsol single point, in our DFT code (122 atoms): 27 s on one H100.", "RPBE single point, in our DFT code (122 atoms): 26 s on one H100.", "r²SCAN transmission in our DFT code, 3 runs (242 atoms): 72 to 98 s each on one H100.", "PBEsol transmission in our DFT code, 2 runs (242 atoms): 81 to 346 s each on one H100.", "LAK transmission in our DFT code, 2 runs (242 atoms): 116 to 507 s each on one H100."]}